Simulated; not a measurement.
{"formula": "K2GeTe4", "space_group": "P2_1/c", "property": "effective masses", "method": {"name": "r²SCAN+rVV10 without spin–orbit coupling or phonons, as the bare bands' conductivity masses, averaged over each edge's carriers at 300 K", "program": "The DFT code and BoltzTraP2 26.3.1", "known_error": "In our tests against HSE06 with spin–orbit coupling, r²SCAN's mean masses were 8% off for the electrons of 12 semiconductors and 13% off for the holes of nine, which were mostly too light."}, "notes": ["A carrier's mass is the harmonic mean over directions.", "The distance to the next band is the least at one k-point, among the states within 0.1 eV of the edge.", "Spin–orbit coupling on its heavy atoms can change the masses markedly.", "Coordinates of k are in the reciprocal axes of the conventional cell.", "The remaining notes are on the crystal's structure and ground state.", "The gap in r²SCAN+rVV10 is typically 20 to 30% too narrow, by our tests."], "caution": "The crystal's structure or ground state is in some doubt; see the notes after the results.", "structure": {"cell": {"a": 12.653, "b": 8.472, "c": 9.876, "beta": 103.97}, "sites": [["K", "4e", 0.0456, 0.0615, 0.2102], ["K", "4e", 0.349, 0.0702, 0.6897], ["Ge", "4e", 0.2562, 0.6355, 0.5348], ["Te", "4e", 0.1145, 0.6557, 0.031], ["Te", "4e", 0.2027, 0.1452, 0.9517], ["Te", "4e", 0.3493, 0.5204, 0.7811], ["Te", "4e", 0.4314, 0.7313, 0.4546]], "relaxed_in": "r²SCAN+rVV10", "starting_structure": "a measured one from the Crystallography Open Database"}, "values": {"electron_mass_mₑ": 0.72, "electron_masses_by_direction_mₑ": {"at 4° from the normal to the bc plane": 0.49, "along b": 0.58, "at 4° from c": 2.5}, "electron_density_of_states_mass_mₑ": 1.3, "effective_density_of_conduction_states_at_300_K_per_cm3": 3.7e+19, "conduction_bottom_at": "near k = (0.23, 0, 0.43)", "distance_to_the_next_conduction_band_eV": 0.05, "hole_mass_mₑ": 1.9, "hole_masses_by_direction_mₑ": {"at 7° from [10−1]": 1.4, "along b": 1.5, "at 8° from [101]": 4.2}, "hole_density_of_states_mass_mₑ": 3.5, "effective_density_of_valence_states_at_300_K_per_cm3": 1.6e+20, "valence_top_at": "near k = (0.2, 0.25, 0.11)", "distance_to_the_next_valence_band_eV": 0.0}, "ground_state": {"method": "r²SCAN+rVV10", "program": "dft", "energy_above_hull_meV_per_atom": 5, "magnetic_order": "none"}, "notes_on_the_results": {"notes": ["The remaining notes are on the crystal's structure and ground state.", "Learned potentials relaxed some other structures of this formula and put them higher, and DFT didn't calculate them, so one may still be lower."]}, "run_times": {"this_property": ["r²SCAN+rVV10 single point with band energies, 7 runs (28 atoms, 12 k-points): from 12 s (bands at 1 k-point) to 3.0 min (bands at 320 k-points) on 16 vCPUs (AMD EPYC), summing to 13 min.", "BoltzTraP2, band interpolation and Boltzmann transport (28 atoms, 13 bands, 667 irreducible k-points): 16 s on 4 vCPUs (AMD EPYC).", "Together these used 3.6 vCPU-hours."]}}